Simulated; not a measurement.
{"formula": "SiC", "space_group": "F-43m", "property": "the elastic constants, and the bulk, shear and Young's moduli", "method": {"name": "small strains, starting from the crystal as relaxed in LAK", "program": "VASP 6.6.1", "run_in": "LAK", "as_run": ["VASP strained the relaxed crystal, in LAK."], "in_general": "The cell is strained slightly along each independent direction, its atoms are relaxed, and the elastic constants are read from the stresses, in the ground state's own method and magnetic order. The moduli are Hill's means for a dense polycrystal at 0 K. They say how a perfect crystal gives at first, and nothing of when it yields or breaks. Our DFT code, VASP or ABINIT gives the forces and stresses, and our own scripts fit the constants to them. Outside our DFT code they also relax the atoms, and they correct VASP's stress for its cutoff."}, "notes": ["VASP strained the relaxed crystal, in LAK."], "values": {"bulk_modulus_in_GPa": 221, "shear_modulus_in_GPa": 211, "Young's_modulus_in_GPa": 480}, "structure": {"cell": {"a": 4.367}, "sites": [["Si", "4a", 0, 0, 0], ["C", "4c", 0.25, 0.25, 0.25]], "relaxed_in": "LAK", "starting_structure": "a measured one from the Crystallography Open Database"}, "notes_on_the_results": {"notes": ["Elastic constants in GPa (atoms relaxed under strains of about 1%): C₁₁ = 419, C₁₂ = 122, C₄₄ = 266.", "A polycrystal, by Hill's mean: bulk modulus 221 GPa, shear modulus 211 GPa, Young's modulus 480 GPa, Poisson's ratio 0.14."]}, "run_times": {"this_calculation": ["The learned potential PET-OMat, finite-difference Hessian to precondition DFT's relaxation, 2 runs (2 atoms): 8 s each on 4 vCPUs (AMD EPYC).", "VASP, LAK relaxation in a fixed cell for the elastic constants, 2 runs (2 atoms, 10×10×10 k-mesh, 3 steps): 41 to 43 s each on 4 vCPUs (AMD EPYC).", "Together these used 6.7 vCPU-minutes."]}}